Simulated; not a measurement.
{"material": "amorphous Al₀.₉Hf₀.₁O₁.₅₅ on Si₃Ge", "family": "amorphous insulators on silicon, germanium and other cubic channels", "design": {"channel": "Si3Ge", "host": "Al", "guest": "Hf", "share": 0.1, "nitrogen": 0}, "what": "one periodic stack of amorphous Al₀.₉Hf₀.₁O₁.₅₅ and Si₃Ge(001), with two interfaces", "formula": "Al48Hf5Ge24O98Si64", "method": "A stack is periodic, with two abrupt interfaces on Si₃Ge(001), and has no native oxide, interlayer, hydrogen or fixed charge. The insulator has just enough extra anions to take the electrons of the faces' cut bonds. The channel is an unstrained, ordered cell of eight atoms, and not a random alloy. The insulator was melted and quenched between the faces by the learned potential PET-MAD, with every mass set to 25 u, under restraints that keep the channel whole, its back bonds free of anions, the anions apart and the film unpolarised. Then r²SCAN relaxed it for up to about eight steps at one k-point, with the channel's inner planes held, and lined up the two sides by the potentials at their atoms. The insulator's edges are medians over 6 cells of the glass alone, which PET-MAD quenched and r²SCAN relaxed. They are from PBE0 with 1/ε∞ of exact exchange, in one snapshot of PET-MAD's zero-point and 300 K vibrations. The channel's edges are HSE06's at r²SCAN's lattice, with the valence edge raised as spin–orbit coupling raises r²SCAN's. The code is our DFT code, but for the channel's lattice and spin–orbit shift and the glass's ε∞, which are VASP's.", "check_against_measurements": {"summary": "This method failed its check, against internal photoemission from one group on 12 channels and photoemission from seven groups on silicon. Between channels, a change in the insulator's conduction edge over the channel's valence edge was 0.68 eV off (root mean square), where 0.5 was allowed and predicting no change gives 0.70. A change of insulator was 0.69 eV off for electrons, against 0.64, and 0.87 for holes, against 0.92. Without silica, both were about twice as far off as predicting no change. Against internal photoemission, the conduction edges of insulators other than silica lay 0.5 eV too low on silicon, on average, and 0.5 eV too high on germanium. Barriers for holes were 0.7 eV too high on average, and Al₂O₃'s and HfO₂'s on silicon 0.9 to 2.3 eV too high. Nine of the alloy channels weren't compared, SiGe among them. The channel's gap, which the barrier for electrons subtracts, is unchecked, as are the density, the permittivity and the bonds.", "properties": {}}, "caveats": ["The potential feels no long-range field, and it sets where the ions near the interface end up, and so the interface's dipole. Melting eight pairs again in r²SCAN moved their mean barriers by up to 0.7 eV, and the standard errors leave that out.", "A stack has a gap if r²SCAN gives it over 0.3 eV at its one k-point. The others are averaged in, and the mean is unsound if they are the majority.", "By our own rule, a cell is partly crystallised if its cations' strongest Bragg peak is over half a perfect crystal's. Glassy ones have 0.15 to 0.4 of it, and some lie between.", "The hybrid's gaps of these glasses can miss those of real films by about 2 eV either way. Silica's is 9.9 eV against a measured 8.9 (Afanas'ev and Stesmans, 2000)."], "against_photoemission": "This very pair wasn't compared. In the check's Al₂O₃ on Si, the insulator's conduction edge over the channel's valence edge is 1.37 eV below the median of 4 series of measurements (whose values span 0.6 eV), and the barrier for holes is 1.87 eV above the median of 6 series of measurements (whose values span 1.0 eV). This design may miss by another amount.", "this_stack": {"electron_barrier_ev": null, "hole_barrier_ev": null, "r2scan_gap_at_one_k_point_ev": 0.934}, "mean_of_all_stacks": {"electron_barrier_ev": null, "hole_barrier_ev": null, "percent_with_a_gap": 100.0}, "partly_crystallised": false, "strongest_bragg_peak_of_the_cations": 0.173, "mean_atom_of_the_channel_faces": {"bonds_to_insulator_anions": 2.125, "bonds_to_insulator_cations": 0.0, "bonds_along_the_face": 0.0, "share_with_under_four_bonds": 0.0}, "largest_force_left_ev_angstrom": 0.892, "quench_ps": 13.8, "structure_from_learned_potential": {"lattice_angstrom": [[10.99, 0.0, 0.0], [0.0, 10.99, 0.0], [0.0, 0.0, 30.816]], "sites_fractional": [["Si", 0.9631, 0.9902, 0.4463], ["Si", 0.263, 0.2794, 0.448], ["Si", 0.0263, 0.521, 0.4463], ["Si", 0.2273, 0.7259, 0.4438], ["Si", 0.5273, 0.0191, 0.4514], ["Si", 0.7261, 0.2302, 0.4508], ["Si", 0.4692, 0.4829, 0.4518], ["Si", 0.7695, 0.7756, 0.4429], ["Ge", 0.1256, 0.3779, 0.4004], ["Si", 0.3769, 0.1288, 0.408], ["Ge", 0.1185, 0.879, 0.4049], ["Si", 0.375, 0.6235, 0.4023], ["Ge", 0.6176, 0.3756, 0.4073], ["Si", 0.8664, 0.1333, 0.4019], ["Ge", 0.6234, 0.88, 0.4013], ["Si", 0.8796, 0.6282, 0.4033], ["Si", 0.9988, 0.2502, 0.3575], ["Ge", 0.2526, 0.0035, 0.3599], ["Si", 0.9992, 0.7514, 0.357], ["Ge", 0.2529, 0.5019, 0.3552], ["Si", 0.4991, 0.2487, 0.3591], ["Ge", 0.7504, 0.0038, 0.3553], ["Si", 0.4985, 0.7496, 0.3579], ["Ge", 0.7495, 0.4999, 0.3597], ["Si", 0.1236, 0.1264, 0.3121], ["Si", 0.3764, 0.3736, 0.3121], ["Si", 0.1236, 0.6264, 0.3121], ["Si", 0.3764, 0.8736, 0.3121], ["Si", 0.6236, 0.1264, 0.3121], ["Si", 0.8764, 0.3736, 0.3121], ["Si", 0.6236, 0.6264, 0.3121], ["Si", 0.8764, 0.8736, 0.3121], ["Si", 0.9986, 0.0014, 0.2685], ["Si", 0.2514, 0.2486, 0.2685], ["Si", 0.9986, 0.5014, 0.2685], ["Si", 0.2514, 0.7486, 0.2685], ["Si", 0.4986, 0.0014, 0.2685], ["Si", 0.7514, 0.2486, 0.2685], ["Si", 0.4986, 0.5014, 0.2685], ["Si", 0.7514, 0.7486, 0.2685], ["Ge", 0.1236, 0.3736, 0.2239], ["Si", 0.3764, 0.1264, 0.2239], ["Ge", 0.1236, 0.8736, 0.2239], ["Si", 0.3764, 0.6264, 0.2239], ["Ge", 0.6236, 0.3736, 0.2239], ["Si", 0.8764, 0.1264, 0.2239], ["Ge", 0.6236, 0.8736, 0.2239], ["Si", 0.8764, 0.6264, 0.2239], ["Si", 0.9986, 0.2486, 0.1783], ["Ge", 0.2514, 0.0014, 0.1783], ["Si", 0.9986, 0.7486, 0.1783], ["Ge", 0.2514, 0.5014, 0.1783], ["Si", 0.4986, 0.2486, 0.1783], ["Ge", 0.7514, 0.0014, 0.1783], ["Si", 0.4986, 0.7486, 0.1783], ["Ge", 0.7514, 0.5014, 0.1783], ["Si", 0.1236, 0.1264, 0.1337], ["Si", 0.3764, 0.3736, 0.1337], ["Si", 0.1236, 0.6264, 0.1337], ["Si", 0.3764, 0.8736, 0.1337], ["Si", 0.6236, 0.1264, 0.1337], ["Si", 0.8764, 0.3736, 0.1337], ["Si", 0.6236, 0.6264, 0.1337], ["Si", 0.8764, 0.8736, 0.1337], ["Si", 0.9994, 0.998, 0.0906], ["Si", 0.2566, 0.2475, 0.0916], ["Si", 0.9949, 0.502, 0.0891], ["Si", 0.2587, 0.7494, 0.0898], ["Si", 0.5004, 0.9971, 0.0879], ["Si", 0.7567, 0.2474, 0.089], ["Si", 0.4999, 0.5026, 0.0896], ["Si", 0.7528, 0.7504, 0.0866], ["Ge", 0.1228, 0.3662, 0.0493], ["Si", 0.384, 0.1371, 0.0445], ["Ge", 0.1265, 0.8722, 0.0469], ["Si", 0.3964, 0.6437, 0.0435], ["Ge", 0.6178, 0.3665, 0.0461], ["Si", 0.8833, 0.1199, 0.044], ["Ge", 0.6128, 0.8602, 0.0399], ["Si", 0.887, 0.6323, 0.0397], ["Si", 0.0182, 0.2352, 0.0002], ["Ge", 0.2221, 0.0314, 0.0026], ["Si", 0.0427, 0.733, 0.9961], ["Ge", 0.246, 0.515, 0.0114], ["Si", 0.5331, 0.2198, 0.9904], ["Ge", 0.7435, 0.0005, 0.9979], ["Si", 0.501, 0.7315, 0.9758], ["Ge", 0.7301, 0.5181, 0.0004], ["O", 0.7091, 0.861, 0.6926], ["O", 0.2691, 0.1931, 0.8935], ["O", 0.763, 0.4633, 0.9459], ["O", 0.5202, 0.5753, 0.8118], ["O", 0.9893, 0.1813, 0.6531], ["Al", 0.0927, 0.4311, 0.8673], ["Al", 0.8381, 0.1329, 0.8701], ["O", 0.5071, 0.8154, 0.6456], ["O", 0.1127, 0.873, 0.7941], ["Al", 0.837, 0.4199, 0.6981], ["O", 0.6481, 0.2557, 0.591], ["O", 0.2804, 0.5253, 0.7824], ["O", 0.5299, 0.9501, 0.7255], ["Al", 0.907, 0.8788, 0.9175], ["O", 0.8987, 0.2029, 0.8172], ["O", 0.5847, 0.7359, 0.5616], ["Al", 0.1495, 0.8588, 0.8529], ["O", 0.3607, 0.0201, 0.6718], ["Al", 0.8651, 0.8812, 0.6933], ["O", 0.4412, 0.9887, 0.8805], ["O", 0.3996, 0.7123, 0.7307], ["O", 0.7876, 0.9459, 0.9474], ["O", 0.2866, 0.7732, 0.8744], ["Hf", 0.927, 0.6497, 0.8584], ["O", 0.0048, 0.8199, 0.9576], ["Hf", 0.3732, 0.3246, 0.9188], ["O", 0.6282, 0.6442, 0.9676], ["Al", 0.049, 0.2513, 0.7965], ["Al", 0.8094, 0.5391, 0.5854], ["Al", 0.6767, 0.0228, 0.7114], ["Al", 0.2839, 0.7351, 0.6034], ["O", 0.8739, 0.8756, 0.4587], ["Al", 0.986, 0.0524, 0.6151], ["O", 0.4833, 0.9521, 0.5008], ["O", 0.9582, 0.0543, 0.8984], ["Al", 0.4044, 0.0471, 0.7283], ["Al", 0.5761, 0.9978, 0.8417], ["O", 0.1269, 0.9346, 0.7097], ["O", 0.2915, 0.4475, 0.9608], ["O", 0.6244, 0.0769, 0.6593], ["O", 0.2677, 0.9686, 0.9527], ["O", 0.7788, 0.678, 0.8162], ["O", 0.1463, 0.9989, 0.618], ["O", 0.8477, 0.0358, 0.7099], ["O", 0.5792, 0.7117, 0.8801], ["Al", 0.7826, 0.2411, 0.7783], ["O", 0.1485, 0.631, 0.9769], ["O", 0.3222, 0.86, 0.5706], ["O", 0.1286, 0.6235, 0.4604], ["Al", 0.616, 0.3794, 0.6199], ["O", 0.6641, 0.3316, 0.7993], ["O", 0.7307, 0.9452, 0.5261], ["O", 0.4663, 0.4062, 0.6433], ["Al", 0.6352, 0.6245, 0.5192], ["O", 0.2147, 0.2336, 0.8025], ["O", 0.2597, 0.789, 0.6572], ["O", 0.177, 0.3814, 0.6248], ["Hf", 0.3192, 0.1131, 0.8359], ["O", 0.2641, 0.4437, 0.8817], ["Al", 0.1187, 0.5284, 0.7724], ["Hf", 0.3162, 0.3473, 0.7597], ["O", 0.766, 0.532, 0.5298], ["O", 0.4049, 0.6617, 0.9427], ["Al", 0.789, 0.6737, 0.7575], ["Al", 0.1063, 0.1357, 0.5216], ["O", 0.9028, 0.7868, 0.738], ["O", 0.4287, 0.207, 0.7355], ["Al", 0.8992, 0.3605, 0.9182], ["O", 0.8715, 0.287, 0.7317], ["Al", 0.0454, 0.7596, 0.7614], ["Al", 0.5028, 0.9735, 0.6422], ["O", 0.9458, 0.8924, 0.6448], ["O", 0.2913, 0.7861, 0.4855], ["Al", 0.1446, 0.0002, 0.7597], ["Al", 0.8597, 0.4021, 0.5191], ["Al", 0.9724, 0.7853, 0.6024], ["O", 0.6261, 0.1242, 0.4648], ["O", 0.0023, 0.8207, 0.8712], ["O", 0.4556, 0.4612, 0.7321], ["O", 0.9812, 0.4521, 0.4893], ["O", 0.6726, 0.1424, 0.7535], ["Al", 0.6527, 0.3626, 0.9136], ["Al", 0.678, 0.108, 0.6043], ["Al", 0.5636, 0.779, 0.7062], ["Al", 0.3253, 0.4715, 0.6277], ["O", 0.1763, 0.0166, 0.8601], ["O", 0.1123, 0.1443, 0.9704], ["Al", 0.5521, 0.4789, 0.6887], ["Al", 0.219, 0.944, 0.6643], ["O", 0.9282, 0.4744, 0.8799], ["Al", 0.6844, 0.626, 0.9107], ["Al", 0.3326, 0.9088, 0.5154], ["O", 0.4948, 0.8614, 0.946], ["Al", 0.5458, 0.226, 0.7785], ["O", 0.6593, 0.4919, 0.8772], ["O", 0.6494, 0.132, 0.9843], ["O", 0.5294, 0.8517, 0.8251], ["O", 0.8328, 0.0728, 0.5912], ["O", 0.3643, 0.3807, 0.4637], ["Al", 0.867, 0.0011, 0.539], ["Hf", 0.2508, 0.6061, 0.9153], ["Al", 0.5949, 0.8956, 0.5443], ["O", 0.1873, 0.2326, 0.4897], ["Al", 0.4521, 0.8126, 0.8801], ["O", 0.9724, 0.0609, 0.4967], ["Al", 0.9491, 0.1581, 0.7083], ["O", 0.1036, 0.5993, 0.8786], ["O", 0.5193, 0.538, 0.4969], ["O", 0.0542, 0.1366, 0.7529], ["O", 0.2979, 0.0244, 0.7715], ["Al", 0.2676, 0.6853, 0.7002], ["O", 0.651, 0.5301, 0.602], ["O", 0.5743, 0.6291, 0.6746], ["O", 0.4365, 0.1567, 0.9523], ["O", 0.9019, 0.3995, 0.578], ["O", 0.5592, 0.999, 0.5875], ["O", 0.8759, 0.6672, 0.604], ["O", 0.7894, 0.279, 0.4949], ["O", 0.6326, 0.7177, 0.7564], ["O", 0.7794, 0.2618, 0.9004], ["Al", 0.4241, 0.5891, 0.7669], ["Al", 0.1061, 0.1319, 0.9046], ["Al", 0.0152, 0.3112, 0.6109], ["O", 0.0457, 0.1832, 0.5725], ["O", 0.8199, 0.715, 0.9062], ["O", 0.018, 0.6391, 0.7976], ["O", 0.4951, 0.1093, 0.8136], ["O", 0.9499, 0.3316, 0.9705], ["O", 0.0463, 0.2838, 0.891], ["Al", 0.6146, 0.7116, 0.8189], ["O", 0.9872, 0.9148, 0.5643], ["O", 0.6871, 0.3941, 0.6745], ["Al", 0.1559, 0.9095, 0.57], ["O", 0.4403, 0.3379, 0.8049], ["O", 0.7205, 0.0397, 0.8539], ["Al", 0.5634, 0.4269, 0.8339], ["O", 0.5169, 0.3254, 0.8794], ["O", 0.3836, 0.6094, 0.6031], ["Al", 0.5487, 0.6717, 0.6169], ["O", 0.6883, 0.7289, 0.4825], ["O", 0.1272, 0.7507, 0.5882], ["O", 0.1354, 0.66, 0.7306], ["O", 0.8278, 0.5413, 0.7318], ["Al", 0.4158, 0.0025, 0.9375], ["O", 0.0663, 0.4086, 0.8098], ["O", 0.9675, 0.422, 0.662], ["O", 0.1431, 0.3999, 0.7303], ["O", 0.2023, 0.0037, 0.5254], ["O", 0.2518, 0.5456, 0.6717], ["Al", 0.1222, 0.4458, 0.676], ["O", 0.5418, 0.3446, 0.9582]]}, "structure_after_r2scan": {"lattice_angstrom": [[10.99, 0.0, 0.0], [0.0, 10.99, 0.0], [0.0, 0.0, 30.816]], "sites_fractional": [["Si", 0.9587, 0.9878, 0.4459], ["Si", 0.2596, 0.2766, 0.4478], ["Si", 0.0223, 0.5217, 0.4456], ["Si", 0.2233, 0.7258, 0.4432], ["Si", 0.5234, 0.0189, 0.4512], ["Si", 0.7231, 0.2284, 0.4495], ["Si", 0.4635, 0.4812, 0.4504], ["Si", 0.766, 0.7739, 0.4427], ["Ge", 0.1218, 0.3764, 0.4009], ["Si", 0.3734, 0.1271, 0.4082], ["Ge", 0.1158, 0.8797, 0.4049], ["Si", 0.3712, 0.6239, 0.4022], ["Ge", 0.6143, 0.3752, 0.4071], ["Si", 0.8644, 0.1317, 0.4018], ["Ge", 0.6195, 0.8785, 0.4019], ["Si", 0.8763, 0.6278, 0.403], ["Si", 0.9971, 0.2487, 0.3571], ["Ge", 0.2512, 0.0024, 0.3593], ["Si", 0.9972, 0.7505, 0.3569], ["Ge", 0.2508, 0.5003, 0.3551], ["Si", 0.4975, 0.247, 0.3589], ["Ge", 0.7483, 0.0019, 0.3553], ["Si", 0.4967, 0.7481, 0.3575], ["Ge", 0.748, 0.4986, 0.3591], ["Si", 0.1236, 0.1264, 0.3121], ["Si", 0.3764, 0.3736, 0.3121], ["Si", 0.1236, 0.6264, 0.3121], ["Si", 0.3764, 0.8736, 0.3121], ["Si", 0.6236, 0.1264, 0.3121], ["Si", 0.8764, 0.3736, 0.3121], ["Si", 0.6236, 0.6264, 0.3121], ["Si", 0.8764, 0.8736, 0.3121], ["Si", 0.9986, 0.0014, 0.2685], ["Si", 0.2514, 0.2486, 0.2685], ["Si", 0.9986, 0.5014, 0.2685], ["Si", 0.2514, 0.7486, 0.2685], ["Si", 0.4986, 0.0014, 0.2685], ["Si", 0.7514, 0.2486, 0.2685], ["Si", 0.4986, 0.5014, 0.2685], ["Si", 0.7514, 0.7486, 0.2685], ["Ge", 0.1236, 0.3736, 0.2239], ["Si", 0.3764, 0.1264, 0.2239], ["Ge", 0.1236, 0.8736, 0.2239], ["Si", 0.3764, 0.6264, 0.2239], ["Ge", 0.6236, 0.3736, 0.2239], ["Si", 0.8764, 0.1264, 0.2239], ["Ge", 0.6236, 0.8736, 0.2239], ["Si", 0.8764, 0.6264, 0.2239], ["Si", 0.9986, 0.2486, 0.1783], ["Ge", 0.2514, 0.0014, 0.1783], ["Si", 0.9986, 0.7486, 0.1783], ["Ge", 0.2514, 0.5014, 0.1783], ["Si", 0.4986, 0.2486, 0.1783], ["Ge", 0.7514, 0.0014, 0.1783], ["Si", 0.4986, 0.7486, 0.1783], ["Ge", 0.7514, 0.5014, 0.1783], ["Si", 0.1236, 0.1264, 0.1337], ["Si", 0.3764, 0.3736, 0.1337], ["Si", 0.1236, 0.6264, 0.1337], ["Si", 0.3764, 0.8736, 0.1337], ["Si", 0.6236, 0.1264, 0.1337], ["Si", 0.8764, 0.3736, 0.1337], ["Si", 0.6236, 0.6264, 0.1337], ["Si", 0.8764, 0.8736, 0.1337], ["Si", 0.9971, 0.9978, 0.0902], ["Si", 0.256, 0.2459, 0.0907], ["Si", 0.996, 0.4972, 0.0883], ["Si", 0.2588, 0.7511, 0.0886], ["Si", 0.5023, 0.9942, 0.0889], ["Si", 0.7566, 0.2463, 0.0892], ["Si", 0.5005, 0.502, 0.0886], ["Si", 0.7559, 0.7489, 0.0888], ["Ge", 0.1185, 0.3567, 0.0464], ["Si", 0.3772, 0.1258, 0.0441], ["Ge", 0.1186, 0.8659, 0.0463], ["Si", 0.3936, 0.642, 0.0411], ["Ge", 0.6111, 0.3559, 0.046], ["Si", 0.8759, 0.1148, 0.0426], ["Ge", 0.6114, 0.8492, 0.044], ["Si", 0.8815, 0.6254, 0.0396], ["Si", 0.0128, 0.2237, 0.9978], ["Ge", 0.2156, 0.018, 0.0011], ["Si", 0.0343, 0.7257, 0.996], ["Ge", 0.2426, 0.5102, 0.0118], ["Si", 0.5215, 0.2071, 0.9917], ["Ge", 0.7316, 0.9917, 0.9995], ["Si", 0.4832, 0.7248, 0.9747], ["Ge", 0.725, 0.5025, 0.0012], ["O", 0.6974, 0.8541, 0.6919], ["O", 0.2575, 0.1759, 0.8947], ["O", 0.7521, 0.4382, 0.9478], ["O", 0.5088, 0.5665, 0.8104], ["O", 0.9808, 0.1727, 0.6553], ["Al", 0.0798, 0.417, 0.866], ["Al", 0.8153, 0.1127, 0.8708], ["O", 0.4957, 0.8078, 0.6454], ["O", 0.0915, 0.8659, 0.7925], ["Al", 0.8224, 0.4087, 0.6981], ["O", 0.6371, 0.2475, 0.5914], ["O", 0.2656, 0.514, 0.7837], ["O", 0.5166, 0.9399, 0.7247], ["Al", 0.8937, 0.8671, 0.9182], ["O", 0.8742, 0.1833, 0.8185], ["O", 0.5783, 0.7308, 0.5614], ["Al", 0.1271, 0.8433, 0.8506], ["O", 0.351, 0.0155, 0.6717], ["Al", 0.8531, 0.8747, 0.6932], ["O", 0.428, 0.9556, 0.8831], ["O", 0.3861, 0.7009, 0.7306], ["O", 0.7769, 0.9275, 0.9504], ["O", 0.2595, 0.7559, 0.8661], ["Hf", 0.9084, 0.6344, 0.8587], ["O", 0.9976, 0.8058, 0.9555], ["Hf", 0.3613, 0.3105, 0.9201], ["O", 0.6029, 0.632, 0.9638], ["Al", 0.0337, 0.2313, 0.8101], ["Al", 0.8004, 0.5333, 0.5854], ["Al", 0.6642, 0.014, 0.7122], ["Al", 0.2746, 0.733, 0.6043], ["O", 0.8708, 0.8731, 0.4589], ["Al", 0.9761, 0.0466, 0.6164], ["O", 0.4777, 0.9517, 0.5006], ["O", 0.9388, 0.0376, 0.899], ["Al", 0.3902, 0.035, 0.7295], ["Al", 0.5559, 0.9743, 0.8429], ["O", 0.1114, 0.947, 0.708], ["O", 0.2987, 0.4547, 0.9596], ["O", 0.6151, 0.0697, 0.6598], ["O", 0.2584, 0.9523, 0.9514], ["O", 0.7644, 0.6678, 0.8153], ["O", 0.1359, 0.9937, 0.6172], ["O", 0.8365, 0.0277, 0.7118], ["O", 0.5695, 0.7163, 0.8758], ["Al", 0.7668, 0.2295, 0.7784], ["O", 0.1422, 0.6254, 0.9767], ["O", 0.3134, 0.8568, 0.5707], ["O", 0.1253, 0.6231, 0.4599], ["Al", 0.6033, 0.3725, 0.6192], ["O", 0.6507, 0.3202, 0.8011], ["O", 0.7234, 0.9435, 0.5259], ["O", 0.4525, 0.4012, 0.6416], ["Al", 0.6301, 0.6216, 0.5184], ["O", 0.2062, 0.2192, 0.8066], ["O", 0.248, 0.7876, 0.6583], ["O", 0.1636, 0.3747, 0.6238], ["Hf", 0.3028, 0.0937, 0.8387], ["O", 0.2447, 0.4272, 0.883], ["Al", 0.1052, 0.5161, 0.7716], ["Hf", 0.2983, 0.3347, 0.7625], ["O", 0.7595, 0.5285, 0.5297], ["O", 0.3911, 0.6914, 0.9301], ["Al", 0.7763, 0.6631, 0.7567], ["Al", 0.0999, 0.1342, 0.5216], ["O", 0.8892, 0.7745, 0.737], ["O", 0.4117, 0.1942, 0.7391], ["Al", 0.8776, 0.3459, 0.9158], ["O", 0.8513, 0.2753, 0.731], ["Al", 0.0285, 0.7466, 0.7621], ["Al", 0.4935, 0.9664, 0.6429], ["O", 0.9334, 0.8877, 0.6445], ["O", 0.2855, 0.7871, 0.4851], ["Al", 0.1288, 0.9948, 0.7603], ["Al", 0.8551, 0.4007, 0.5184], ["Al", 0.9628, 0.7804, 0.6022], ["O", 0.6226, 0.1234, 0.4643], ["O", 0.9817, 0.8066, 0.8698], ["O", 0.4352, 0.4514, 0.7307], ["O", 0.9754, 0.4543, 0.4887], ["O", 0.6543, 0.1309, 0.7551], ["Al", 0.6356, 0.3524, 0.9149], ["Al", 0.6693, 0.1005, 0.6047], ["Al", 0.5511, 0.7701, 0.7052], ["Al", 0.3107, 0.4669, 0.6265], ["O", 0.1554, 0.0012, 0.8604], ["O", 0.103, 0.1276, 0.9679], ["Al", 0.5357, 0.4696, 0.6884], ["Al", 0.2075, 0.9429, 0.6641], ["O", 0.9127, 0.4549, 0.8771], ["Al", 0.6611, 0.6262, 0.9091], ["Al", 0.3265, 0.9083, 0.5157], ["O", 0.4966, 0.8691, 0.9624], ["Al", 0.5297, 0.215, 0.7818], ["O", 0.6406, 0.4855, 0.8791], ["O", 0.6404, 0.1231, 0.9837], ["O", 0.499, 0.8384, 0.8192], ["O", 0.8247, 0.0672, 0.5915], ["O", 0.3597, 0.379, 0.4636], ["Al", 0.8605, 0.9981, 0.5386], ["Hf", 0.2342, 0.5956, 0.9153], ["Al", 0.5887, 0.8908, 0.5441], ["O", 0.1823, 0.2295, 0.4894], ["Al", 0.4222, 0.7872, 0.8749], ["O", 0.967, 0.0578, 0.4965], ["Al", 0.9411, 0.1495, 0.7112], ["O", 0.0851, 0.5834, 0.8811], ["O", 0.5148, 0.5371, 0.4952], ["O", 0.0392, 0.1325, 0.7591], ["O", 0.2836, 0.0092, 0.7726], ["Al", 0.2539, 0.6793, 0.6999], ["O", 0.6413, 0.5232, 0.6018], ["O", 0.5612, 0.6201, 0.6742], ["O", 0.4267, 0.1437, 0.9513], ["O", 0.8944, 0.3946, 0.5774], ["O", 0.552, 0.9906, 0.5883], ["O", 0.867, 0.6613, 0.6044], ["O", 0.7858, 0.2782, 0.4936], ["O", 0.6225, 0.7103, 0.7548], ["O", 0.7588, 0.2467, 0.899], ["Al", 0.407, 0.5763, 0.7666], ["Al", 0.0899, 0.1126, 0.903], ["Al", 0.0042, 0.3046, 0.6108], ["O", 0.036, 0.1781, 0.5727], ["O", 0.8048, 0.6991, 0.9068], ["O", 0.0056, 0.626, 0.7982], ["O", 0.4804, 0.1006, 0.8194], ["O", 0.9603, 0.3151, 0.9616], ["O", 0.0343, 0.2548, 0.8766], ["Al", 0.5992, 0.7062, 0.8156], ["O", 0.9778, 0.9082, 0.5636], ["O", 0.672, 0.3863, 0.6742], ["Al", 0.1464, 0.9048, 0.5692], ["O", 0.4302, 0.3363, 0.8048], ["O", 0.7017, 0.0137, 0.8548], ["Al", 0.5495, 0.4189, 0.8347], ["O", 0.4997, 0.3178, 0.88], ["O", 0.3727, 0.6057, 0.6028], ["Al", 0.5385, 0.6643, 0.6164], ["O", 0.6865, 0.7268, 0.4827], ["O", 0.1184, 0.747, 0.5888], ["O", 0.1231, 0.6534, 0.7309], ["O", 0.8154, 0.53, 0.7319], ["Al", 0.4101, 0.9851, 0.9398], ["O", 0.0554, 0.3949, 0.8082], ["O", 0.9533, 0.4123, 0.6617], ["O", 0.1361, 0.3946, 0.7283], ["O", 0.1949, 0.0015, 0.5256], ["O", 0.2329, 0.5448, 0.6686], ["Al", 0.108, 0.4395, 0.6747], ["O", 0.5259, 0.3334, 0.9591]]}, "definitions": "The barrier for holes is the channel's valence edge less the insulator's, and that for electrons is the insulator's conduction edge less the channel's. By our own rule, the glass's valence edge passes over one filled level for every 20 anions, which in oxides usually puts it 0.2 to 0.7 eV under the highest, and with nitrogen can put it further. Its conduction edge passes over up to as many empty levels that are spread over fewer than ten atoms.", "notes_on_the_results": {"why_null": "On silicon, melts by this potential put the conduction edges of Al₂O₃, AlN and ZrO₂ 0.9 to 1.7 eV below those from internal photoemission. Si₃Ge wasn't compared, but its faces are mostly silicon, so its barriers are left null too where the cations are mostly Al or mostly Zr."}, "run_times": ["r²SCAN and HSE06 on the channel's crystal in our DFT code (8 atoms): 120 s on 16 vCPUs (Intel Xeon).", "melt, quench and vibrations of the glass with PET-MAD, 6 runs (120 atoms): 1,011 to 3,952 s each on 4 vCPUs (AMD EPYC, Intel Xeon).", "r²SCAN relaxation of the glass in our DFT code, 6 runs (120 atoms): 106 to 282 s each on 16 vCPUs (AMD EPYC, Intel Xeon).", "levels of the glass in our DFT code, once with HSE06 and twice with dielectric-dependent PBE0, 6 runs (120 atoms): 231 to 403 s each on 16 vCPUs (AMD EPYC, Intel Xeon).", "melt and quench of the insulator on the channel with PET-MAD, 10 runs (239 atoms): 522 to 1,319 s each on 16 vCPUs (AMD EPYC, Intel Xeon).", "r²SCAN relaxation of the stack in our DFT code, 10 runs (239 atoms): 131 to 323 s each on 16 vCPUs (AMD EPYC, Intel Xeon)."]}